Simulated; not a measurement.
{"formula": "Ag15InSn4", "space_group": "P4/mmm", "property": "optical response and colour of a metal", "method": {"name": "r²SCAN", "program": "dft", "known_error": "In our tests on 21 metals, its reflectance near 633 nm missed the measured one by 4 percentage points in the median, but by 19 to 28 in copper, TiN and AuAl₂, and in an earlier test by 38 in VN."}, "notes": ["The spectrum is that of independent particles, without local fields or spin–orbit coupling. The free electrons' damping isn't calculated, but taken as 0.1 eV. The transitions between bands are smeared by 0.1 eV, and their lifetimes, which would smooth peaks and dips, are left out.", "A reflectance is a flat surface's at normal incidence, and the colour is that of its mirror reflection in daylight. They and ε are means over polarisations. The film is free-standing and has that mean ε, and the sunlight is AM1.5G. The sphere is far smaller than the wavelength, and a value for a range is a mean over photon energy. The dip is the lowest clear local minimum from 390 to 750 nm, and its place is only rough.", "r²SCAN puts the filled d bands of Ag too high, so any transitions from them begin too low, in a true metal by some tenths of an eV.", "The lowest plasmon is taken as the first energy at which ε₁ rises through zero with an ε₂ under 2, or under 5 if that zero is sharp.", "The remaining notes are on the crystal's structure and ground state.", "r²SCAN puts grey tin, the reference for Sn, about 0.1 eV per atom too far below white tin, the metal (against the real difference in Mehl et al., arXiv:2010.07168). So a metal's formation energy can be about 0.1 eV too high for each Sn atom, as our fit to measured intermetallics also finds, with a wide scatter. That changes its energy above the hull only where elemental Sn is a competing phase."], "values": {"unscreened_plasma_energy_of_free_electrons_eV": 7.28, "least_unscreened_plasma_energy_over_polarisations_eV": 6.7, "polarisation_of_plasmon_and_onset": "across c", "lowest_plasmon_eV": null, "interband_onset_eV": null, "reflectance_percent": {"450 nm": 62, "550 nm": 69, "633 nm": 84, "650 nm": 86}, "permittivity_at_633_nm": {"ε1": -16, "ε2": 6.3}, "dip_in_reflectance": {"wavelength_nm": 500, "reflectance_percent": 56}, "interband_ε2": {"0.5 eV": 80, "0.75 eV": 36, "1 eV": 24, "1.25 eV": 19, "1.5 eV": 14, "2 eV": 5.7, "3 eV": 8.4, "5 eV": 4.3}, "plasmonic_quality_−ε1/ε2_at_633_nm": 2.5, "colour_CIELAB": {"L*": 87, "a*": 10, "b*": 7, "C*": 12}, "sunlight_absorbed_by_an_opaque_piece_percent": 19, "daylight_through_a_10_nm_film_percent": 41, "width_of_hyperbolic_range_eV": 0.0, "absorption_of_a_small_sphere_in_water_um2_per_um3": {"400 to 700 nm": 20, "700 to 1350 nm": 1.7}, "mean_interband_ε2_from_800_to_2500_nm": 29}, "structure": {"cell": {"a": 4.216, "c": 21.106}, "sites": [["Ag", "1a", 0, 0, 0], ["Ag", "2e", 0, 0.5, 0.5], ["Ag", "2g", 0, 0, 0.199], ["Ag", "2g", 0, 0, 0.3995], ["Ag", "4i", 0, 0.5, 0.0985], ["Ag", "4i", 0, 0.5, 0.2992], ["In", "1c", 0.5, 0.5, 0], ["Sn", "2h", 0.5, 0.5, 0.199], ["Sn", "2h", 0.5, 0.5, 0.3996]], "relaxed_in": "r²SCAN", "starting_structure": "a calculated one from the Alexandria database"}, "ground_state": {"method": "r²SCAN", "program": "dft", "energy_above_hull_meV_per_atom": 40, "magnetic_order": "none"}, "notes_on_the_results": {"notes": ["The free electrons' plasma energy is 7.28 eV (7.6 across c and 6.7 along c). The plasmon is given for light polarised across c, where the crystal conducts best. That polarisation's ε₁ first rises through zero at 8.35 eV, but with an ε₂ of 2.1 that is too damped to count as a plasmon. With such a loss a zero counts only if its width is under a fifth of its energy, and this one's width is more than that energy. That polarisation has no plasmon up to 22 eV.", "Up to 8 eV, the mean ε₂ of the transitions between bands has a local peak of 11 at 2.7 eV. For light polarised across c, the ε₂ of the transitions between bands is already over 1 at 0.3 eV, the lowest energy that is looked at, so no onset is given.", "Between 0.5 and 5 eV, a small sphere of it in water absorbs with its most prominent peak at 4.13 eV, where its cross-section for each volume is 116 μm² per μm³ and ε is −2.9 + 3.6i. The sphere's plasmon needs ε₁ near −3.5 and a small ε₂."]}, "run_times": {"this_property": ["r²SCAN single point with independent-particle optics (20 atoms, 162 k-points, 292 bands, k·p interpolation between the k-points): 8.3 min on 4 vCPUs (Intel Xeon)."]}}